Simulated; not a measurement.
{"material": "amorphous Ta₀.₉Ga₀.₁O₂.₄ on 4H-SiC", "family": "amorphous insulators on GaN and silicon carbide", "design": {"channel": "4H-SiC", "host": "Ta", "guest": "Ga", "share": 0.1, "nitrogen": 0}, "what": "one cell of amorphous Ta₀.₉Ga₀.₁O₂.₄", "formula": "Ga3Ta27O72", "method": "Quenched from the melt with the learned potential PET-MAD, which also gave the vibrations, and relaxed with its cell in r²SCAN (our DFT code). The gap with vibrations is from one snapshot, so its difference from the gap at rest is noisy. A gap is at Γ. It passes over one filled level for every 20 anions, and up to as many empty ones that are spread over fewer than ten atoms. The optical permittivity is from r²SCAN in VASP.", "check_against_measurements": {"summary": "Barriers for holes were compared with 18 photoemission values from three groups, mostly of simple oxides on GaN. A change of insulator within one group's values was 0.63 eV off, against 1.03 eV for predicting no change, but among the metal oxides alone it was hardly better than predicting no change. Barriers for electrons failed the same check (1.6 eV off, no better than no change), and oxynitrides, the interface's own dipole and the other properties are unchecked.", "properties": {"barrier for holes": {"bar": "missed, with an error in a change of 0.63 eV, where 0.5 was allowed and predicting no change gives 1.03", "least_change_taken_as_resolved": "0.65 eV"}}, "failed": {"barrier for electrons": "an error in a change of 1.63 eV, against a bar of 0.50 and 1.60 for predicting no change"}}, "known_limit": "Against 12 measured cases on GaN and SiC, ten of this method's conduction edges were within about 0.8 eV, as often high as low. MgO's was about 3 eV too low, and that of an oxide of Al and Ti 1.5 eV too high. So a change in the barrier for electrons between insulators was no better than predicting none.", "caveats": ["By our own rule, a cell is partly crystallised if its cations' strongest Bragg peak is over half a perfect crystal's. Glassy ones have 0.15 to 0.4 of it, and some lie between.", "The hybrid's gaps of these glasses can miss those of real films by about 2 eV either way. Silica's is 9.9 eV against a measured 8.9 (Afanas'ev and Stesmans, 2000), and MgO's barriers on GaN are 2.3 eV for holes and 0.1 for electrons, against a measured 1.2 and 2.8 (Supardan and colleagues, 2019)."], "quench_ps": 13.8, "partly_crystallised": false, "density_g_cm3": 5.973, "optical_permittivity_zz": 3.429, "gap_ev": {"r2scan": 4.182, "hse06": 5.254, "dielectric_dependent_pbe0": 6.415, "dielectric_dependent_pbe0_with_vibrations": 6.027}, "cations": {"Ga": {"anions_around": 4.0, "median_bond_angstrom": 1.825}, "Ta": {"anions_around": 5.407, "median_bond_angstrom": 1.943}}, "largest_force_left_ev_angstrom": 0.028, "structure_from_learned_potential": {"lattice_angstrom": [[12.095, 0.0, 0.0], [0.0, 12.095, 0.0], [0.0, 0.0, 12.095]], "sites_fractional": [["O", 0.4071, 0.3536, 0.151], ["O", 0.9681, 0.2039, 0.7679], ["O", 0.0844, 0.8304, 0.8766], ["O", 0.9145, 0.4095, 0.3739], ["Ta", 0.1141, 0.5152, 0.628], ["Ta", 0.0394, 0.8083, 0.7192], ["O", 0.8213, 0.61, 0.3477], ["Ta", 0.9188, 0.2633, 0.3231], ["O", 0.3579, 0.5654, 0.4151], ["O", 0.4498, 0.0297, 0.4622], ["Ta", 0.2176, 0.5915, 0.3509], ["O", 0.32, 0.2894, 0.8295], ["O", 0.1726, 0.1119, 0.8497], ["O", 0.824, 0.8838, 0.2227], ["O", 0.7799, 0.6658, 0.9667], ["Ta", 0.9291, 0.531, 0.2606], ["Ta", 0.5167, 0.8899, 0.8179], ["Ta", 0.8984, 0.3382, 0.7523], ["O", 0.5118, 0.672, 0.2718], ["Ta", 0.654, 0.1433, 0.9206], ["O", 0.6284, 0.0084, 0.327], ["O", 0.0564, 0.2167, 0.2847], ["O", 0.5577, 0.2367, 0.9892], ["Ga", 0.7789, 0.7828, 0.8639], ["O", 0.477, 0.1458, 0.2192], ["O", 0.8995, 0.167, 0.4431], ["O", 0.4466, 0.7751, 0.0484], ["O", 0.5901, 0.9983, 0.9115], ["O", 0.6848, 0.7849, 0.391], ["O", 0.064, 0.5952, 0.2855], ["O", 0.8268, 0.2302, 0.2032], ["O", 0.2251, 0.449, 0.2799], ["O", 0.9862, 0.0171, 0.9484], ["Ta", 0.4518, 0.0701, 0.6157], ["O", 0.7801, 0.1731, 0.0007], ["O", 0.8931, 0.7957, 0.7696], ["O", 0.2252, 0.8971, 0.0069], ["O", 0.4587, 0.1275, 0.7671], ["O", 0.8496, 0.9609, 0.4586], ["O", 0.3586, 0.96, 0.8473], ["O", 0.7974, 0.8708, 0.9894], ["Ta", 0.4611, 0.0216, 0.307], ["Ta", 0.3201, 0.3286, 0.2739], ["Ga", 0.0338, 0.1502, 0.8954], ["O", 0.6921, 0.1946, 0.7834], ["O", 0.3971, 0.509, 0.8706], ["O", 0.6975, 0.7131, 0.1655], ["Ta", 0.7477, 0.9164, 0.3522], ["O", 0.4238, 0.7634, 0.8411], ["Ta", 0.071, 0.9163, 0.024], ["Ta", 0.9921, 0.0401, 0.5024], ["O", 0.9926, 0.8037, 0.096], ["O", 0.9891, 0.4541, 0.707], ["O", 0.2651, 0.7224, 0.2788], ["O", 0.2482, 0.2241, 0.4015], ["O", 0.5289, 0.3577, 0.7511], ["O", 0.7486, 0.4195, 0.0447], ["O", 0.8649, 0.3665, 0.8937], ["Ta", 0.2172, 0.238, 0.5503], ["Ta", 0.6277, 0.2898, 0.6569], ["O", 0.9996, 0.2437, 0.0094], ["O", 0.3331, 0.3218, 0.6125], ["O", 0.3002, 0.1086, 0.6146], ["Ga", 0.447, 0.2218, 0.0905], ["O", 0.2988, 0.0232, 0.2999], ["O", 0.4249, 0.3604, 0.3858], ["O", 0.589, 0.3726, 0.5338], ["O", 0.3563, 0.1366, 0.0058], ["Ta", 0.6988, 0.5632, 0.0671], ["O", 0.0539, 0.6639, 0.669], ["O", 0.2058, 0.8259, 0.7195], ["O", 0.0842, 0.1459, 0.571], ["O", 0.6435, 0.8058, 0.8053], ["O", 0.451, 0.8841, 0.2402], ["O", 0.1048, 0.0145, 0.1488], ["O", 0.6649, 0.5158, 0.2181], ["Ta", 0.1682, 0.0959, 0.2622], ["O", 0.5636, 0.5812, 0.9987], ["O", 0.2584, 0.6819, 0.9241], ["Ta", 0.4758, 0.4771, 0.4844], ["O", 0.231, 0.4978, 0.719], ["Ta", 0.3758, 0.4145, 0.7491], ["O", 0.8755, 0.6106, 0.1354], ["O", 0.435, 0.5115, 0.6272], ["O", 0.5783, 0.1583, 0.587], ["O", 0.1271, 0.3715, 0.5571], ["O", 0.5937, 0.5702, 0.4435], ["Ta", 0.4035, 0.7384, 0.1948], ["Ta", 0.8339, 0.7749, 0.1017], ["Ta", 0.26, 0.8261, 0.8653], ["Ta", 0.3246, 0.1323, 0.8594], ["O", 0.2485, 0.2107, 0.1922], ["Ta", 0.666, 0.6343, 0.3206], ["O", 0.1507, 0.5894, 0.4907], ["O", 0.5007, 0.9293, 0.6681], ["O", 0.7776, 0.3429, 0.6535], ["O", 0.9428, 0.4019, 0.1633], ["O", 0.3572, 0.6004, 0.1111], ["Ta", 0.8661, 0.3049, 0.0577], ["O", 0.0806, 0.0164, 0.3839], ["Ta", 0.4069, 0.6336, 0.9698], ["O", 0.0158, 0.9225, 0.6104]]}, "structure_after_r2scan": {"lattice_angstrom": [[12.13, -0.133, -0.146], [-0.133, 11.785, 0.18], [-0.146, 0.18, 12.154]], "sites_fractional": [["O", 0.3926, 0.3633, 0.1307], ["O", 0.9556, 0.195, 0.7738], ["O", 0.0777, 0.8187, 0.8806], ["O", 0.9168, 0.4108, 0.3806], ["Ta", 0.1176, 0.5193, 0.6266], ["Ta", 0.0262, 0.8017, 0.7246], ["O", 0.8235, 0.6169, 0.3496], ["Ta", 0.9242, 0.2644, 0.32], ["O", 0.3483, 0.5573, 0.4248], ["O", 0.4494, 0.0522, 0.4608], ["Ta", 0.2133, 0.5937, 0.3527], ["O", 0.326, 0.2927, 0.7915], ["O", 0.1678, 0.1224, 0.8436], ["O", 0.815, 0.8886, 0.2166], ["O", 0.7633, 0.6675, 0.9693], ["Ta", 0.9236, 0.5321, 0.2665], ["Ta", 0.5068, 0.9125, 0.8221], ["Ta", 0.898, 0.3376, 0.7628], ["O", 0.5088, 0.6641, 0.2723], ["Ta", 0.6444, 0.1457, 0.923], ["O", 0.6267, 0.0176, 0.3294], ["O", 0.0587, 0.2115, 0.2858], ["O", 0.5564, 0.2473, 0.9863], ["Ga", 0.765, 0.7881, 0.8639], ["O", 0.467, 0.1531, 0.209], ["O", 0.9095, 0.1717, 0.4496], ["O", 0.4611, 0.7741, 0.0526], ["O", 0.5848, 0.9954, 0.9387], ["O", 0.6823, 0.7851, 0.387], ["O", 0.0601, 0.598, 0.2833], ["O", 0.8282, 0.2127, 0.209], ["O", 0.2222, 0.4525, 0.2758], ["O", 0.9934, 0.0081, 0.9532], ["Ta", 0.4646, 0.0704, 0.6139], ["O", 0.7706, 0.1669, 0.0088], ["O", 0.8807, 0.7883, 0.7729], ["O", 0.2258, 0.8777, 0.0116], ["O", 0.4844, 0.0987, 0.7826], ["O", 0.8554, 0.9598, 0.4494], ["O", 0.3396, 0.9615, 0.8385], ["O", 0.797, 0.8762, 0.9861], ["Ta", 0.4626, 0.0299, 0.3055], ["Ta", 0.3176, 0.3332, 0.2595], ["Ga", 0.0323, 0.1479, 0.8997], ["O", 0.7046, 0.2025, 0.7923], ["O", 0.4118, 0.5167, 0.8628], ["O", 0.6908, 0.7087, 0.1669], ["Ta", 0.7468, 0.9214, 0.3471], ["O", 0.4203, 0.7743, 0.8521], ["Ta", 0.0733, 0.9018, 0.0302], ["Ta", 0.9972, 0.0421, 0.5048], ["O", 0.985, 0.7922, 0.1021], ["O", 0.01, 0.4357, 0.7155], ["O", 0.2673, 0.725, 0.2802], ["O", 0.2528, 0.2275, 0.3996], ["O", 0.5374, 0.3569, 0.748], ["O", 0.7451, 0.4077, 0.0481], ["O", 0.8732, 0.3707, 0.9037], ["Ta", 0.2313, 0.248, 0.5459], ["Ta", 0.6395, 0.293, 0.6604], ["O", 0.9954, 0.2334, 0.0166], ["O", 0.3581, 0.3499, 0.5767], ["O", 0.3198, 0.1302, 0.6387], ["Ga", 0.4385, 0.231, 0.0757], ["O", 0.3, 0.0197, 0.3052], ["O", 0.4311, 0.3631, 0.3621], ["O", 0.5845, 0.358, 0.5303], ["O", 0.3522, 0.1493, 0.9818], ["Ta", 0.696, 0.5527, 0.0745], ["O", 0.0397, 0.6567, 0.6702], ["O", 0.1922, 0.8186, 0.7199], ["O", 0.104, 0.1439, 0.5679], ["O", 0.6336, 0.8295, 0.8052], ["O", 0.4535, 0.8891, 0.241], ["O", 0.1085, 0.9991, 0.1545], ["O", 0.6714, 0.5041, 0.2268], ["Ta", 0.1675, 0.0879, 0.2655], ["O", 0.5557, 0.567, 0.0131], ["O", 0.2601, 0.6664, 0.9156], ["Ta", 0.4685, 0.4639, 0.4854], ["O", 0.2456, 0.5123, 0.7048], ["Ta", 0.3925, 0.4347, 0.7376], ["O", 0.8634, 0.6031, 0.1342], ["O", 0.4602, 0.5304, 0.6268], ["O", 0.6011, 0.1464, 0.6029], ["O", 0.1393, 0.3758, 0.5524], ["O", 0.5917, 0.5571, 0.4392], ["Ta", 0.4053, 0.7396, 0.195], ["Ta", 0.8248, 0.7759, 0.1012], ["Ta", 0.2511, 0.8175, 0.8639], ["Ta", 0.3194, 0.1352, 0.8359], ["O", 0.2437, 0.2061, 0.1879], ["Ta", 0.6653, 0.6302, 0.3227], ["O", 0.1423, 0.601, 0.4892], ["O", 0.4869, 0.9216, 0.6619], ["O", 0.7823, 0.3636, 0.6571], ["O", 0.9371, 0.3925, 0.1761], ["O", 0.3487, 0.6059, 0.1098], ["Ta", 0.8636, 0.2944, 0.0628], ["O", 0.0835, 0.0084, 0.3903], ["Ta", 0.4111, 0.6376, 0.9731], ["O", 0.0066, 0.9246, 0.6198]]}, "run_times": ["r²SCAN and HSE06 on the channel's crystal in our DFT code (8 atoms): 8 s on 16 vCPUs (Intel Xeon).", "melt, quench and vibrations of the glass with PET-MAD, 6 runs (102 atoms): 1,835 to 2,426 s each on 4 vCPUs (AMD EPYC).", "r²SCAN relaxation of the glass in our DFT code, 6 runs (102 atoms): 229 to 603 s each on 16 vCPUs (AMD EPYC).", "levels of the glass in our DFT code, once with HSE06 and twice with dielectric-dependent PBE0, 6 runs (102 atoms): 253 to 460 s each on 16 vCPUs (AMD EPYC, Intel Xeon).", "melt and quench of the insulator on the channel with PET-MAD, 10 runs (275 atoms): 1,042 to 1,812 s each on 16 vCPUs (AMD EPYC).", "r²SCAN relaxation of the stack in our DFT code, 10 runs (371 atoms): 186 to 407 s each on 16 vCPUs (AMD EPYC, Intel Xeon)."]}